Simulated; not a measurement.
{"step": "MoH2Cp2* → MoH2(cyclo[CCHCHCHCH])(Cp)* + H*", "covered_by": "O*, 20 in the cell, or 11.4 a nm²", "abbreviations": {"Cp": "cyclopentadienyl, C5H5"}, "face": "Mo(110)", "about": "Part of a network of reactions for the thermal atomic layer deposition of Mo on itself. The slab was cut from the crystal at rev-vdW-DF2's lattice (a = 3.149 Å), and is 6.7 Å thick, with its lowest 50% of atoms held. In rev-vdW-DF2's tests of this slab with Cl, CO and an adatom, a finer k-mesh than the energies' moved an energy of adsorption by up to 0.03 eV (1.5%), a wider cell (where the site was the same) by 0.02 eV (0.8%), and more held layers by 0.02 eV (0.9%), where the percentages are of those energies' mean size. ", "method": "Plane-wave PAW DFT in our DFT code. rev-vdW-DF2 made the structures and vibrations, from starts that learned potentials proposed, and r²SCAN+rVV10, optB88-vdW and RPBE are single points on those structures. optB88-vdW is close kin to rev-vdW-DF2, so their agreement shows little. RPBE has no dispersion, so it binds large fragments too weakly, to the slab and to each other. A star marks what is adsorbed. Energies are electronic, with no zero-point energy unless they say so. PET-MAD ran with D3 dispersion. The slab is Mo100, with its lowest 50 atoms held, in a cell of 1.75 nm² by 25 Å, with a dipole correction. Its k-mesh is 2×2 shifted for structures and 3×3 for energies, which are extrapolated from a Gaussian smearing of 0.2 eV. Each energy had a search for lower electronic states. rev-vdW-DF2's also tested for a magnet, and the other methods have spin only where it found one. In a bond or a structure the slab's atoms are marked (s) and the layer's (l), and z is from the slab's highest atom under the layer alone. Atoms count as bonded within 1.22 times the sum of their covalent radii plus 0.1 Å, and hollows of different stacking aren't told apart. Wavenumbers are with the slab held still, so by the reduced mass the stretch of a bond to one of its atoms is too low, by up to about half where that atom is much the lighter. The layer is held still too, so the stretch of a heavy atom's bond to one of its light atoms can be several times too low. The layer's copies are spectators, and whatever the equation names is added to them. Every structure has that same count, which stay whole on the slab but are arranged anew, and its energy is taken against the layer alone, as its own search arranged it, which needn't be the lowest way. What is added can squeeze the spectators into the rest of a small cell, which can cost more than on a wide face at this coverage. Only a metal atom that is added, bare or in a complex, may bond to spectators, and not if one of its ligands is their like. Any other bond to one counts as another species, and so as another step. Whether such a layer would form, or last at a process's temperature, isn't tested here. Each reactant and product is at its lowest found, in a cell of its own with the whole layer. But MoH2Cp2* was sought by landing the free molecule, so a lower form may lie behind a barrier. A path may pass through such a form, and the values still count from the given one.", "the_layer_alone_in_rev-vdW-DF2": {"copies_by_their_bonds": {"O to 3 Mo": 16, "O to 4 Mo": 4}}, "search": "The learned potential PET-MAD began 18 scans and 40 guesses with the bonds half made, tried tops in 64 further arrangements of the spectators, and refined the lowest. A further search put DFT's top on the clean face among the spectators. Another search began from a low pose of MoH2Cp2* that DFT had relaxed, and DFT also tried pulling that apart. DFT tried only the lowest few paths, and a lower one may exist. Moves between sites, of the spectators too, are taken to be faster than the step.", "known_errors": ["Against 15 barriers of small molecules on Ru, Rh, Ir and NiAl, derived from measurements (three are those of functionals that match molecular beams, one of them RPBE), the mean absolute error was 0.41 eV (46% of the mean size) in rev-vdW-DF2, 0.50 (55%) in r²SCAN+rVV10, 0.35 (39%) in optB88-vdW and 0.16 (18%) in RPBE. On average rev-vdW-DF2 put the 7 from the gas 0.56 eV (77%) too low, the 5 splittings on the surface 0.29 eV (31%) too low and the 3 recombinations 0.28 eV (22%) too high. In rev-vdW-DF2, 29 differences between them of over 0.2 eV (0.87 on average) were 58% off, and 86% had the right sign. So rev-vdW-DF2 missed our pass mark (0.2 eV and 25%, with differences under 50% off and 85% right in sign). RPBE met it. Trends between faces are barely tested. No measured case had a halogen, a precursor or a large ligand, or was on Mo or a silicide.", "In all 26 whole reactions that were checked against tabulated enthalpies (of metal halides, carbonyls and RuO₄), all four methods put the way from the gaseous precursor to the film too far uphill, by a mean 1.6 to 1.9 eV a molecule (47% to 57% of the mean size). Their spread doesn't show this error, and how it's shared among the steps is unknown.", "That check is of clean faces. Among spectators only two values were checked, water's binding among O on Ru and CO's barrier to burning among O on Rh (with 0.44 of a layer, against the measured 0.5), and the mean absolute error was 0.18 eV (20% of the mean size) in rev-vdW-DF2, 0.33 (37%) in r²SCAN+rVV10, 0.18 (21%) in optB88-vdW and 0.27 (30%) in RPBE. These are too few for a pass.", "A lower arrangement may exist. A fragment that is no step's reactant has seldom had such a start.", "Of 161 random states and tops on covered faces, a search twice as long from another seed found one lower by over 0.1 eV for 29 (18%), by 1.12 eV at most, and only a higher one for 25. It found one for 1 of the 2 that had none.", "In 14 random cases with no spin in the narrower cells, VASP's r²SCAN+rVV10 gave the saddles' heights over their two ends within 0.008 eV of this program's on average (1.0% of their mean size), and 0.04 eV at worst."], "outcome": "The top is a saddle that was converged on DFT's forces, with a negative curvature along its mode. DFT relaxations from its two sides gave the structures before and after it. Those could stop at 0.05 eV/Å, so either may be a shelf and no true minimum.", "top_above_the_reactants_eV": {"covered": {"r²SCAN+rVV10": 1.0, "optB88-vdW": 1.04, "RPBE": 0.82}, "clean": {"rev-vdW-DF2": 0.95, "r²SCAN+rVV10": 0.98, "optB88-vdW": 1.02, "RPBE": 1.01}}, "top_above_the_free_molecule_eV": {"covered": {"r²SCAN+rVV10": -1.69, "optB88-vdW": -1.18, "RPBE": 1.07, "signs": "differ, but only by RPBE's"}, "clean": {"rev-vdW-DF2": -3.67, "r²SCAN+rVV10": -4.05, "optB88-vdW": -3.4, "RPBE": -1.33}}, "rise_of_the_top_from_the_clean_face_eV": {"r²SCAN+rVV10": 2.36, "optB88-vdW": 2.22, "RPBE": 2.4, "signs": "agree"}, "entrance": "PET-MAD pressed the molecule through the layer onto the slab and lifted it off in several ways, and DFT relaxed only the highest point of the lowest one or two, with the height of its centre held and springs that keep its bonds from stretching far, which can raise it. A point whose layer then moved by over 0.8 Å is passed over, so the easiest way in may be lower. It lay 3.9 Å from the slab, and at -0.93 eV against the free molecule in rev-vdW-DF2. So no clear barrier over the gas was seen, but the potential may hide one further in.", "rates": {"about": "By transition-state theory, at kT/h over the highest in free energy of the top and the two sides, with no tunnelling, diffusion or count of equivalent paths. Where two fragments meet, a constant is per site, and is to be multiplied by both coverages. The adsorbate's atoms vibrate harmonically on a rigid slab, with imaginary modes and those under 50 cm⁻¹ raised to that, which understates the entropy of what is loosely bound. They leave out the layer's own vibrations and the entropy of its arrangements. The products apart have no energy here, so no rise to them is counted.", "°C": [200, 300, 400], "forward": {"rev-vdW-DF2_zero_point_change_to_the_top_eV": -0.16, "rev-vdW-DF2_prefactor_over_the_top_at_300_°C_per_s": "7.1e+12", "log10_rate_constant_per_s": {"rev-vdW-DF2": [3.9, 5.6, 6.7], "r²SCAN+rVV10": [3.8, 5.5, 6.6], "optB88-vdW": [3.4, 5.1, 6.3], "RPBE": [5.8, 7.1, 8.0], "range": [2.4, 2.0, 1.7], "range_without_RPBE": [0.5, 0.5, 0.4]}}, "from_the_gas": {"about": "Of an ideal gas that is trapped at every collision, and then either leaves or takes this step, on 15 sites a nm². It assumes a free way to where the path begins, which may be a ready hole in the layer, so the real chance may be orders of magnitude lower.", "collisions_per_site_and_s_at_10_Pa": [5300.0, 4900.0, 4500.0], "log10_chance_per_collision_if_the_way_in_is_free": {"rev-vdW-DF2": [0.0, 0.0, 0.0], "r²SCAN+rVV10": [0.0, 0.0, 0.0], "optB88-vdW": [0.0, 0.0, 0.0], "RPBE": [-15.9, -14.1, -12.8], "range": [15.9, 14.1, 12.8], "range_without_RPBE": [0.0, 0.0, 0.0]}}}, "in_rev-vdW-DF2": {"apart": {"MoH2Cp2*": "Mo to 4 Mo; C to 1 Mo (×4); C to 2 Mo; H to 1 Mo; H to 2 Mo; Mo to a spectator's O", "H*": "H to 3 Mo"}, "along_the_path": {"before": {"eV_against_the_top_on_the_structures_mesh": -0.17, "parting_C4–H5_Å": 1.16, "bonded": "Mo to 3 Mo; C to 3 Mo; H to 1 Mo (×3); C to 2 Mo; H to 2 Mo"}, "top": {"eV_against_the_top_on_the_structures_mesh": 0.0, "parting_C4–H5_Å": 1.48, "bonded": "Mo to 3 Mo; C to 3 Mo; H to 1 Mo (×3); C to 2 Mo; H to 2 Mo"}, "after": {"eV_against_the_top_on_the_structures_mesh": -0.79, "parting_C4–H5_Å": 2.72, "bonded": "Mo to 3 Mo; C to 3 Mo; H to 3 Mo; C to 2 Mo; H to 1 Mo (×2); H to 2 Mo"}}, "at_the_top": {"bonds_to_the_slab_Å": {"Mo1–Mo(s)": [2.93, 3.22, 3.24], "C4–Mo(s)": [2.21, 2.46, 2.51], "H5–Mo(s)": [1.8], "C6–Mo(s)": [2.17, 2.5], "H7–Mo(s)": [2.13], "H22–Mo(s)": [2.03, 2.05], "H23–Mo(s)": [1.97]}, "own_bonds_Å": {"Mo1–C2": 2.36, "C2–C4": 1.47, "C4–C6": 1.53, "C6–C8": 1.49, "Mo1–C10": 2.27, "C2–C10": 1.42, "C8–C10": 1.43, "Mo1–C12": 2.36, "Mo1–C14": 2.37, "C12–C14": 1.44, "Mo1–C16": 2.34, "C14–C16": 1.41, "Mo1–C18": 2.32, "C16–C18": 1.43, "C12–C20": 1.42, "C18–C20": 1.42, "Mo1–H22": 1.82, "Mo1–H23": 1.81}, "bader_charge_e": -0.69, "bader_charges_e": {"Mo1": 1.12, "C2": -0.14, "C4": -0.46, "C6": -0.35, "C8": -0.15, "C10": -0.11, "C12": -0.11, "C14": -0.11, "C16": -0.11, "C18": -0.12, "C20": -0.11}, "work_function_eV": {"the_layer_alone": 6.07, "with_it": 4.78}, "wavenumbers_cm-1": "914i 56 76 110 122 126 163 186 195 236 290 316 333 343 357 383 523 534 580 588 588 609 740 780 817 820 822 832 834 843 847 869 893 919 928 933 937 952 995 1010 1028 1036 1052 1052 1063 1072 1086 1125 1235 1242 1271 1347 1355 1358 1369 1375 1413 1430 1455 1683 2708 3107 3131 3132 3137 3145 3149 3155 3245", "to_the_nearest_spectators_Å": ["H19–O(l) 2.02", "H7–O(l) 2.05", "H19–O(l) 2.17"], "structure_Å": "Mo1 0.00 0.00 2.60; C2 1.99 1.26 2.85; H3 1.91 2.32 3.09; C4 2.55 0.76 1.58; H5 4.01 1.02 1.47; C6 2.73 -0.74 1.76; H7 3.81 -1.02 1.89; C8 2.03 -1.05 3.05; H9 2.06 -2.04 3.51; C10 1.94 0.18 3.77; H11 1.84 0.29 4.84; C12 -0.49 -0.67 4.81; H13 0.24 -1.20 5.42; C14 -0.67 0.75 4.75; H15 -0.10 1.50 5.29; C16 -1.71 1.01 3.83; H17 -2.10 1.99 3.55; C18 -2.19 -0.24 3.34; H19 -3.05 -0.38 2.70; C20 -1.42 -1.29 3.94; H21 -1.54 -2.35 3.75; H22 -0.45 1.40 1.53; H23 -0.07 -1.52 1.62; Mo(s) -1.10 -0.92 0.05; Mo(s) 1.59 -0.78 -0.08; Mo(s) 0.86 1.77 0.02; Mo(s) 3.56 1.82 -0.07; Mo(s) 4.31 -0.80 -0.17; Mo(s) -1.88 1.71 0.09; O(l) -3.41 0.84 1.13; O(l) 5.59 -1.67 1.10; O(l) -2.59 -1.82 1.14"}}, "notes": ["The two faces' tops are bound in unlike ways, so their difference includes a change of path.", "In RPBE the reactant lies above the free molecule at this structure, so barriers and rates from that state mean little there."], "doubts": ["Some of these results are doubtful; see the notes after them."], "notes_on_the_results": {"doubts": ["MoH2Cp2* has a ring that lies on the surface, and holds its Mo by only one carbon, so it's well on the way to splitting.", "MoH2Cp2* on the clean face has a ring that lies on the slab, and holds its Mo by only one carbon, so it's well on the way to splitting.", "In rev-vdW-DF2 2 of 5 starts of MoH2Cp2* on the clean face didn't stay as they were. The lowest of those became MoH2(cyclo[CCHCHCHCH])(Cp)* + H*, 0.69 eV below the given state, which may be short-lived.", "On PET-MAD 19 of 64 starts of MoH2Cp2* on the clean face broke up, so it may split as it lands. Its state is only the lowest that stayed whole."]}, "run_times": ["a search for a fragment's layers with the learned potential PET-MAD (137 atoms): 3,365 s on 16 vCPUs (AMD EPYC).", "anneals by molecular dynamics, and relaxations with a learned potential, and not DFT (120 atoms): 127 s on one shared H100.", "relaxations with a learned potential, and not DFT (120 atoms): 2 s on one shared H100.", "rev-vdW-DF2 relaxation of a slab in our DFT code, 4 runs (120 atoms): 97 to 181 s each on 16 vCPUs (AMD EPYC).", "rev-vdW-DF2 single point on a slab in our DFT code, with a search for lower electronic states, 3 runs (120 atoms): 42 to 709 s each on 16 vCPUs (AMD EPYC).", "a search for a fragment's poses with the learned potential PET-MAD (123 atoms): 732 s on 16 vCPUs (AMD EPYC).", "a search for a step's saddles with the learned potential PET-MAD, 5 runs (123 to 143 atoms): 1,075 to 4,221 s each on 16 vCPUs (AMD EPYC, Intel Xeon).", "a search for a fragment's poses among spectators with the learned potential PET-MAD (143 atoms): 1,060 s on 16 vCPUs (AMD EPYC).", "rev-vdW-DF2 search for a saddle and its ends in our DFT code, with the learned potential PET-MAD choosing the steps, 6 runs (143 atoms): 972 to 4,245 s each on 16 vCPUs (AMD EPYC, Intel Xeon).", "r²SCAN+rVV10 single point on a slab in our DFT code, with a search for lower electronic states, 2 runs (120 to 143 atoms): 326 to 663 s each on 16 vCPUs (AMD EPYC, Intel Xeon).", "optB88-vdW single point on a slab in our DFT code, with a search for lower electronic states, 2 runs (120 to 143 atoms): 104 to 167 s each on 16 vCPUs (AMD EPYC).", "RPBE single point on a slab in our DFT code, with a search for lower electronic states, 2 runs (120 to 143 atoms): 114 to 154 s each on 16 vCPUs (AMD EPYC, Intel Xeon).", "a run of our DFT code that needed more memory (143 atoms): 594 s on 16 vCPUs (Intel Xeon).", "rev-vdW-DF2 single point on a slab in our DFT code, with a search for lower electronic states (143 atoms): 400 s on 32 vCPUs (AMD EPYC).", "rev-vdW-DF2 force constants of an adsorbate by finite differences in our DFT code, 4 runs (143 atoms): 1,400 to 2,393 s each on 16 vCPUs (AMD EPYC, Intel Xeon)."]}